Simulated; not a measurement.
{"formula": "Pb3In2Cl8", "space_group": "C2/m", "property": "effective masses", "method": {"name": "r²SCAN+rVV10 without spin–orbit coupling or phonons, as the bare bands' conductivity masses, averaged over each edge's carriers at 300 K", "program": "The DFT code and BoltzTraP2 26.3.1", "known_error": "Without spin–orbit coupling, masses in compounds of Tl, Pb, Bi, Po or At can be far off, and in our tests on two lead chalcogenides were about four times the measured ones or more."}, "notes": ["The layers lie in the bc plane.", "A carrier's mass is the harmonic mean over directions.", "The distance to the next band is the least at one k-point, among the states within 0.1 eV of the edge.", "Spin–orbit coupling on its heavy atoms can change the masses markedly.", "The remaining notes are on the crystal's structure and ground state.", "Without spin–orbit coupling, the gap in r²SCAN+rVV10 of a halide of Tl or Pb is typically about 10% too narrow.", "With spin–orbit coupling a gap in r²SCAN+rVV10 is usually too narrow, so it needn't be nearer the real one than the gap without."], "structure": {"cell": {"a": 14.33, "b": 8.518, "c": 7.27, "beta": 89.73}, "sites": [["Pb", "2a", 0, 0, 0], ["Pb", "4h", 0, 0.2576, 0.5], ["In", "4i", 0.2802, 0, 0.9965], ["Cl", "4i", 0.1117, 0, 0.3327], ["Cl", "4i", 0.385, 0, 0.6462], ["Cl", "8j", 0.1111, 0.2431, 0.8296]], "relaxed_in": "r²SCAN+rVV10", "starting_structure": "a calculated one from the Alexandria database"}, "values": {"electron_mass_mₑ": 0.56, "electron_masses_by_direction_mₑ": {"at 24° from [101]": 0.53, "at 12° from [10−1]": 0.55, "along b": 0.61}, "electron_mass_within_layers_mₑ": 0.57, "electron_density_of_states_mass_mₑ": 0.54, "effective_density_of_conduction_states_at_300_K_per_cm3": 1e+19, "conduction_bottom_at": "Γ", "distance_to_the_next_conduction_band_eV": 0.34, "hole_mass_mₑ": 0.81, "hole_masses_by_direction_mₑ": {"at 16° from [101]": 0.48, "at 20° from [10−1]": 0.87, "along b": 2.1}, "hole_mass_within_layers_mₑ": 0.97, "hole_density_of_states_mass_mₑ": 0.9, "effective_density_of_valence_states_at_300_K_per_cm3": 2.1e+19, "valence_top_at": "Γ", "distance_to_the_next_valence_band_eV": 0.4}, "ground_state": {"method": "r²SCAN+rVV10", "program": "dft", "energy_above_hull_meV_per_atom": 100, "magnetic_order": "none"}, "run_times": {"this_property": ["r²SCAN+rVV10 single point with band energies, 6 runs (13 atoms, 24 k-points): from 4 s (bands at 39 k-points) to 36 s (bands at 320 k-points) on 16 vCPUs, summing to 99 s.", "BoltzTraP2, band interpolation and Boltzmann transport (13 atoms, 5 bands, 538 irreducible k-points): 13 s on 4 vCPUs (AMD EPYC).", "Together these used 27 vCPU-minutes."]}}